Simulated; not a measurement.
{"formula": "GaS", "space_group": "R-3m", "property": "large polarons", "method": {"name": "r²SCAN+rVV10, by Fröhlich's model and Feynman's solution of it, from the band masses, the Born charges and the vibrations at Γ, with the response to a field in r²SCAN", "program": "dft", "known_error": "In our tests on six simple semiconductors and halides, the electrons' coupling lay within 20% of the value that follows from measurements in five (listed by Devreese, arXiv:cond-mat/0004497) and was half of it in CuCl (whose measured phonon we took from memory), and holes, edges of d or f bands and compounds of Pb, Bi or Po weren't tested."}, "notes": ["Masses are in electron masses, at the polar phonons' energy from each band edge, and α is the Fröhlich coupling. The model leaves out short-range forces, which can trap a carrier whatever its α.", "Here k is in the reciprocal vectors of the cell that is given.", "The remaining notes are on the crystal's structure and ground state.", "A real form can lie above another if it is made at high pressure or temperature. DFT can also misrank two forms, as r²SCAN puts rutile above anatase, and hcp Co above bcc.", "The gap in r²SCAN+rVV10 is typically 20 to 30% too narrow, by our tests."], "structure": {"cell": {"a": 3.588, "c": 23.256}, "sites": [["Ga", "6c", 0, 0, 0.0523], ["S", "6c", 0, 0, 0.2351]], "relaxed_in": "r²SCAN+rVV10", "starting_structure": "a calculated one from the Materials Project"}, "values": {"electron_frohlich_coupling": 0.645, "electron_polaron_binding_meV": 28, "electron_polaron_mass_m_e": 0.6, "hole_frohlich_coupling": 0.766, "hole_polaron_binding_meV": 34, "hole_polaron_mass_m_e": 0.61, "mean_longitudinal_polar_phonon_meV": 43}, "ground_state": {"method": "r²SCAN+rVV10", "program": "dft", "energy_above_hull_meV_per_atom": 6, "magnetic_order": "none"}, "notes_on_the_results": {"notes": ["ε∞ is 5.85 and ε₀ is 8.14, and 1/ε∞ − 1/ε₀, as a mean over directions, is 0.0458. The longitudinal polar modes that screen most lie at about 43 meV.", "Electrons, at the zone-boundary point k = (0, 0.5, 1): the conductivity mass is 0.52, and α uses ⟨√m⟩² = 0.61. Summed over the polar modes, α is 0.65, and with a mean phonon of 43 meV the length √(ħ/2mω) is 11.9 Å. The polaron is bound by 28.3 meV, and its mass is 0.60. With the band's anisotropy, the coupling is taken to add to the polaron's mass as α = 0.78 would in a round band. By direction and band, the masses run from about 0.35 to 2.6 or more, so one mass stands for them only roughly. Another valley, 0.12 eV further from the gap, is left out.", "Holes, at the zone-boundary point k = (0, 0, 1.5): the conductivity mass is 0.49, and α uses ⟨√m⟩² = 0.79. Summed over the polar modes, α is 0.77, and with a mean phonon of 44 meV the length √(ħ/2mω) is 10.5 Å. The polaron is bound by 33.8 meV, and its mass is 0.61. With the band's anisotropy, the coupling is taken to add to the polaron's mass as α = 1.18 would in a round band. By direction and band, the masses run from about 0.17 to 2.6 or more, so one mass stands for them only roughly.", "The remaining notes are on the crystal's structure and ground state.", "The crystal lies 6 meV per atom above another structure of this formula, a measured one (COD 9008966) in space group P6_3/mmc."]}, "run_times": {"this_property": ["r²SCAN+rVV10 finite-difference Γ-point phonons with their ground state (4 atoms, 242 k-points): 22 s on 16 vCPUs (AMD EPYC).", "r²SCAN DFPT permittivity and Born charges with their ground state (4 atoms, 242 k-points, 1,936-point k-mesh for the field's response in a reduced basis): 2.6 min on 16 vCPUs (AMD EPYC).", "r²SCAN+rVV10 single point with band energies, 5 runs (4 atoms, 100 k-points): from 3 s (bands at 9 k-points) to 6 s (bands at 56 k-points) on 4 vCPUs (AMD EPYC), summing to 23 s.", "Together these used 49 vCPU-minutes."]}}